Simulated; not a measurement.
{"subject": "Diffusion of one Ru adatom on Ru(0001) with a quarter monolayer of N", "series": ["Adatoms on Ru(0001) with a quarter monolayer of N, in which the adatom changes", "Ru adatoms on Ru(0001), with a quarter monolayer of an adsorbate, in which the adsorbate changes"], "substrate": "The cell has Ru₆₄N₄ and one adatom, in 10.76 × 10.76 Å at 60°, and is 23.1 Å high. It was cut from the hcp crystal (a = 2.691 Å in PBEsol, and r²SCAN+rVV10's c/a of 1.577), with close-packed rows along x, and its lowest 32 atoms are held. The added element's arrangement is a chosen model, p(2×2) and begun in the hcp hollows, and wasn't compared with others, such as mixed, clustered or misfitted ones. The clean slab was relaxed in each semilocal method, also from one random shake, which found nothing lower by over 0.02 eV. No other reconstruction was tried, whatever the real face does.", "method": {"PBEsol": "Plane-wave PAW in the DFT code, with a cutoff of 510 eV (the middle of a smooth one), 3 × 3 k-points centred on Γ, Gaussian smearing of 0.15 eV extrapolated to zero, and a dipole correction. Spin is collinear, with a free moment. Each site and saddle is converged to 0.03 eV/Å on DFT's own forces, and each saddle's DFT curvature along its path is negative or nearly zero, unless a doubt says otherwise. Forces had an SCF tolerance of 1e-6 eV an atom, which is looser than the default. Each energy had the default, and the program's search for lower electronic states. In a magnetic slab that search keeps the order of the slab's moments.", "r²SCAN+rVV10": "Converged in the same way at its own lattice constant (+0.2%), with a cutoff of 510 eV. PBEsol's points didn't give its barriers, so it had a search of its own, from those paths.", "RPBE": "Converged in the same way at its own lattice constant (+1.6%), with a cutoff of 510 eV. Its points began at PBEsol's, and it had no search of its own for other sites or paths.", "search": "The learned potential PET-MAD-S v1.6.0 and then PET-OMAD-S v1.0.0, corrected to this case's 58 PBEsol points, proposed the structures. From 10 unlike places it found 8 sites and traced 17 paths between sites. Exchange with the surface's atoms isn't covered. Every energy here is DFT's, but which sites a saddle joins, and the stability of each point in other directions, rest on that corrected potential.", "left_out": "The energies have no zero-point or thermal part, and no spin–orbit coupling. The cell is neutral, and the surface has no defects but those named."}, "known_errors": ["No measurement on a strained, capped, alloyed or partly covered metal was compared. Against 87 measured barriers on flat faces, mostly of metals, r²SCAN+rVV10's median error is 26% (0.08 eV), more often too high than too low, which misses our mark of 20%. Between cases that share an adatom or a substrate and differ by over 0.1 eV, it has the right order in 169 of 186 pairs, with a mean error of 47% of the mean difference. The measurements have errors too, and those of different laboratories sometimes differ severalfold. On the 67 that all three have, the median errors are 25% in r²SCAN+rVV10, 26% in PBEsol and 19% in RPBE.", "Against 26 measured adsorption energies of metal atoms, nearly all on metals, r²SCAN+rVV10's median error is 26% (0.53 eV; always guessing the measured median gives 15%), and it binds too strongly in 21. That misses our mark of 10%.", "A harder search from other starts, begun on another potential, was made for 24 random cases of this sort. It changed none of 31 barriers by over 0.03 eV, and 2 more had a value in only one of the searches. Rearranged structures are only met by chance, and it met one over 0.1 eV below the usual search's lowest in 1 of those cases. In one its lowest site was 1.6 eV (20%) higher.", "In 15 random cases on flat metals, two more layers with a finer k-mesh and more vacuum changed barriers by a mean of 0.01 eV (2% of their mean size) and at most 0.03 eV, and adsorption energies by a mean of 0.04 eV (1% or less of their mean size) and at most 0.14 eV. In 1 case the larger cell gave no barrier. In one more the two cells' lowest sites were unlike structures, 2.8 eV apart.", "In 11 random cases on flat metals, a wider cell changed barriers by a mean of 0.01 eV (3% of their mean size) and at most 0.07 eV, and adsorption energies by a mean of 0.04 eV (1% of their mean size) and at most 0.11 eV. In one more the two cells' lowest sites were unlike structures, 1.1 eV apart."], "meanings": "An adsorption energy is from the clean slab and the free atom, and is negative where the atom binds. A barrier for hopping is the highest saddle on the lowest route that was found from the adatom's lowest site to a copy of it, less that site's energy. A structure counts as rearranged, and not as a site, if an atom of the slab has left its place, or if the adatom lies over 2 Å below where it would touch the slab from above (by covalent radii). The capping N isn't counted in that height, so a site may lie between the caps or under them. At a site the N may have moved to the next hollow, but not off the slab.", "doubts": ["Some of these results are doubtful; see the notes after them."], "energies_eV": {"barrier for hopping, in the easiest direction": {"PBEsol": 0.275, "r²SCAN+rVV10": 0.256, "RPBE": 0.26}, "adsorption energy": {"PBEsol": -5.739, "r²SCAN+rVV10": -4.662, "RPBE": -4.251}}, "agreement_between_methods": ["The barrier for hopping spans 0.019 eV among these 3 methods, or 7% of their mean size.", "The adsorption energy spans 1.488 eV among these 3 methods, or 30% of their mean size.", "They agree on the sign of each energy that more than one of them gives."], "rates_per_second": {"about": "At 25, 100, 250 and 400 °C, for crossing one copy of that saddle from the site that its barrier counts from, by transition-state theory with no tunnelling or recrossing. The prefactors haven't been checked against measurements, and an error of 0.1 eV in a barrier changes a rate 49-fold at 25 °C and 5.6-fold at 400 °C.", "hopping, in the easiest direction": {"prefactor": "6.2e12, 7.8e12, 1.1e13, 1.4e13 (assumed to be kT/h, so these rates may be tenfold off or more)", "PBEsol": "1.4e8, 1.5e9, 2.4e10, 1.2e11", "r²SCAN+rVV10": "2.9e8, 2.7e9, 3.7e10, 1.7e11", "RPBE": "2.5e8, 2.4e9, 3.4e10, 1.6e11", "fastest_over_slowest": "2.1, 1.8, 1.5, 1.4"}}, "routes_in_PBEsol": {"barrier for hopping, in the easiest direction": "Routes of this height span the whole plane. On the corrected potential one of them has 10 moves, of 0.5, 1.0, 0.7, 1.1, 0.3, 1.1, 0.7, 1.0, 0.4 and 0.5 Å, and advances by (2.7, 4.7) Å."}, "sites_and_saddles_in_PBEsol": {"lowest site": {"nearest_neighbours_A": "1 N at 1.85, 1 Ru at 2.33, 1 Ru at 2.55, 1 Ru at 2.59", "height_over_the_clean_slab's_outermost_atom_A": 0.8, "most_displaced_atom_of_the_slab": "N, by 1.95 Å, with its neighbours 1 Ru at 1.85, 1 Ru at 1.93, 1 Ru at 1.96 Å", "adatom's_Bader_charge_e": 0.3, "adatom's_Hirshfeld_moment_muB": 0.0, "change_in_the_work_function_eV": -0.47, "atoms_around_the_adatom_A": "Ru 0.00 0.00 0.00; N 0.83 -1.61 -0.38; Ru -1.25 -0.61 -1.87; Ru 1.71 -0.58 -1.80; Ru 0.24 1.81 -1.83; Ru 0.23 -2.81 -1.76; Ru -2.40 1.74 -1.90; Ru 2.90 1.73 -1.92; Ru 0.26 0.19 -3.95; Ru -2.47 -2.86 -1.84"}, "saddle of the hop": {"energy_over_the_lowest_site_eV": 0.275, "place": "0.3 Å from an fcc hollow (above no atom of the second layer)", "nearest_neighbours_A": "1 N at 1.85, 1 Ru at 2.40, 1 Ru at 2.54, 1 Ru at 2.65", "height_over_the_clean_slab's_outermost_atom_A": 0.9, "most_displaced_atom_of_the_slab": "N, by 0.56 Å", "adatom's_Bader_charge_e": 0.32, "adatom's_Hirshfeld_moment_muB": 0.0, "change_in_the_work_function_eV": -0.58, "adatom's_rough_share_of_the_motion_along_the_path": 0.28, "atoms_around_the_adatom_A": "Ru 0.00 0.00 0.00; N 1.07 -1.40 -0.56; Ru 1.18 0.70 -1.97; Ru -1.52 0.55 -1.96; Ru -0.28 -1.84 -1.89; Ru -0.17 2.88 -1.90; Ru 2.48 -1.75 -1.86; Ru -2.87 -1.78 -1.92; N -1.57 3.72 -0.90"}, "other site 1": {"energy_over_the_lowest_site_eV": 0.039, "nearest_neighbours_A": "1 N at 1.87, 1 Ru at 2.40, 1 Ru at 2.56, 1 Ru at 2.57", "height_over_the_clean_slab's_outermost_atom_A": 0.86, "most_displaced_atom_of_the_slab": "N, by 1.56 Å, with its neighbours 1 Ru at 1.87, 1 Ru at 1.96, 1 Ru at 2.05, 1 Ru at 2.06 Å", "adatom's_Bader_charge_e": 0.29, "adatom's_Hirshfeld_moment_muB": 0.0, "change_in_the_work_function_eV": -0.58, "atoms_around_the_adatom_A": "Ru 0.00 0.00 0.00; N 0.02 -1.75 -0.65; Ru 0.01 1.44 -1.91; Ru -1.46 -0.99 -1.86; Ru 1.48 -0.99 -1.86; Ru -2.63 1.31 -1.96; Ru 2.65 1.31 -1.96; Ru 0.01 -3.28 -1.89; Ru 0.01 -0.20 -4.02"}}, "in_the_other_searches": {"r²SCAN+rVV10": {"lowest site": {"nearest_neighbours_A": "1 N at 1.90, 1 Ru at 2.41, 2 Ru at 2.61", "size_of_the_adatom's_moment_muB": 1.45}, "saddle of the easiest hop": {"nearest_neighbours_A": "1 N at 1.90, 1 Ru at 2.42, 1 Ru at 2.50, 1 N at 2.56, 1 Ru at 2.61", "size_of_the_adatom's_moment_muB": 1.23}}}, "clean_surface": {"work_function_eV": {"PBEsol": 5.39, "r²SCAN+rVV10": 5.4, "RPBE": 5.14}, "top_layer's_d_band_centre_from_the_Fermi_level_eV": {"PBEsol": {"Ru": -1.66}}, "largest_Hirshfeld_moment_of_an_atom_muB": {"PBEsol": 0.0, "r²SCAN+rVV10": 0.34, "RPBE": 0.0}}, "free_atom": {"moment_muB": {"PBEsol": 4.0, "r²SCAN+rVV10": 4.0, "RPBE": 4.0}}, "notes_on_the_results": {"doubts": ["The methods give the adatom unlike spins at its lowest site, with 0.0 μB in PBEsol, 1.4 μB in r²SCAN+rVV10 and 0.0 μB in RPBE.", "The clean slab is magnetic in r²SCAN+rVV10 (up to 0.34 μB on an atom), but not in PBEsol and RPBE. That magnetism may be an error of the functional, which its values then carry."]}, "run_times": ["r²SCAN+rVV10 relaxation of a bulk metal in the DFT code (2 atoms): 12 s on 8 vCPUs (AMD EPYC).", "r²SCAN+rVV10 relaxation of a clean slab (68 atoms): 923 s on 16 vCPUs (AMD EPYC).", "PBEsol relaxation of a bulk metal in the DFT code (2 atoms): 8 s on 8 vCPUs (AMD EPYC).", "PBEsol relaxation of a clean slab, 2 runs (68 atoms): 44 to 234 s each on 16 vCPUs (AMD EPYC).", "search for sites and paths on the learned potential PET-MAD-S v1.6.0 (69 atoms): 181 s on 8 vCPUs (AMD EPYC).", "PBEsol single points that steer the search in the DFT code, 8 runs (69 atoms): 62 to 193 s each on 16 vCPUs (AMD EPYC).", "search for sites and paths on the learned potential PET-OMAD-S v1.0.0, corrected to the DFT points so far, 11 runs (69 atoms): 228 to 706 s each on 8 vCPUs (AMD EPYC, Intel Xeon).", "PBEsol points that settle a minimum, and its search for lower states, in the DFT code, 3 runs (69 atoms): 317 to 550 s each on 16 vCPUs (AMD EPYC).", "PBEsol points that settle a saddle, and its search for lower states, in the DFT code, 7 runs (69 atoms): 380 to 2,390 s each on 16 vCPUs (AMD EPYC).", "PBEsol single point of a clean slab, with the search for lower states, in the DFT code (68 atoms): 285 s on 16 vCPUs (AMD EPYC).", "PBEsol states of a free atom in the DFT code (1 atoms): 14 s on 8 vCPUs (AMD EPYC).", "r²SCAN+rVV10 single point of a clean slab, with the search for lower states, in the DFT code (68 atoms): 1,042 s on 16 vCPUs (AMD EPYC).", "r²SCAN+rVV10 states of a free atom in the DFT code (1 atoms): 43 s on 8 vCPUs (AMD EPYC).", "r²SCAN+rVV10 points that settle a saddle, and its search for lower states, in the DFT code, 5 runs (69 atoms): 2,024 to 5,346 s each on 16 vCPUs (AMD EPYC).", "r²SCAN+rVV10 points that settle a minimum, and its search for lower states, in the DFT code, 6 runs (69 atoms): 1,382 to 2,495 s each on 16 vCPUs (AMD EPYC).", "r²SCAN+rVV10 single points that steer the search in the DFT code, 7 runs (69 atoms): 362 to 1,185 s each on 16 vCPUs (AMD EPYC).", "search for sites and paths on the learned potential PET-OMAD-S v1.0.0, corrected to the DFT points so far (69 atoms): 218 s on 16 vCPUs (AMD EPYC).", "RPBE relaxation of a bulk metal in the DFT code (2 atoms): 8 s on 8 vCPUs (AMD EPYC).", "RPBE relaxation of a clean slab, 2 runs (68 atoms): 72 to 416 s each on 16 vCPUs (AMD EPYC).", "RPBE single point of a clean slab, with the search for lower states, in the DFT code (68 atoms): 499 s on 16 vCPUs (AMD EPYC).", "RPBE states of a free atom in the DFT code (1 atoms): 18 s on 8 vCPUs (AMD EPYC).", "RPBE points that settle a saddle, and its search for lower states, in the DFT code, 3 runs (69 atoms): 731 to 1,003 s each on 16 vCPUs (AMD EPYC).", "RPBE points that settle a minimum, and its search for lower states, in the DFT code, 2 runs (69 atoms): 501 to 739 s each on 16 vCPUs (AMD EPYC)."]}